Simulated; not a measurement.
{"formula": "UFe2Si2", "space_group": "I4/mmm", "property": "electric field gradients and quadrupole couplings", "method": {"name": "r²SCAN", "program": "dft", "known_error": "In our tests on 74 crystals, none a known magnet or with a U, 83 quadrupole couplings lay typically 10% from the measured ones, but small ones can be far off, and in four salts with nearly degenerate d orbitals Fe's Mössbauer splittings were mostly 1.6 to 3 times too large."}, "notes": ["The gradients are for atoms at rest. Vzz is the tensor's principal value of largest size.", "Spin–orbit coupling is left out, which can move the gradients at and beside U. In our tests it moved some heavy elements' by next to nothing, and Bi's in Bi₂Se₃ by over half.", "The gradients are those of the magnetic state, whose order, uneven filling of the orbitals or slight distortion can give a site a gradient or an asymmetry that the structure's symmetry forbids. Where it makes a site's atoms differ, the largest is given.", "The remaining notes are on the crystal's structure and ground state.", "A partly filled 5f shell has several states in r²SCAN, and a calculation can end in one that is up to 0.1 eV per atom above the lowest, with another gap and another ranking of the magnetic orders. In our tests, r²SCAN's volumes for metals with moments on uranium ran from 4% too small to 7% too large.", "DFT can miss strong correlation in the 5f bands of uranium, so the real states at the Fermi level may be quite different.", "r²SCAN can give a metal moments that are too large, or that the real one lacks, and can choose the wrong order."], "caution": "Some of these results are doubtful; see the notes after them.", "structure": {"cell": {"a": 3.963, "c": 9.95}, "sites": [["U", "2a", 0, 0, 0], ["Fe", "4d", 0, 0.5, 0.25], ["Si", "4e", 0, 0, 0.3818]], "relaxed_in": "r²SCAN", "starting_structure": "a calculated one from the Materials Project"}, "values": {"sites": {"U": {"Vzz_1e21_V_per_m2": null}, "Fe": {"Vzz_1e21_V_per_m2": -1.84, "asymmetry": 0.0, "Vzz_axis": "along c"}, "Si": {"Vzz_1e21_V_per_m2": 1.78, "asymmetry": 0.0}}}, "ground_state": {"method": "r²SCAN", "program": "dft", "energy_above_hull_meV_per_atom": 0, "magnetic_order": "ferrimagnetic"}, "notes_on_the_results": {"notes": ["In 10²¹ V/m², Vzz comes out as −10.4 (asymmetry 0.00) at U. That isn't given as a value, since the f shell may be partly filled, and this calculation can't be relied on for which of its orbitals are filled.", "By Löwdin's projections, Fe's d orbitals hold 6.74 electrons, and dxy + dx²−y² − (dxz + dyz)/2 − dz² is −0.06, with z along the axis of Vzz. These counts move charge from anions to cations, so they compare only between sites with like neighbours, and to about 0.03 electron. A positive imbalance makes Vzz more positive, but uneven p orbitals, which aren't counted, often outweigh it.", "At Si, a coarser mesh of k-points may change the gradient by up to a quarter, or by 0.04 × 10²¹ V/m² where it is small.", "The remaining notes are on the crystal's structure and ground state.", "The ground state's moments on uranium are the spins alone, without the orbital moments that spin–orbit coupling brings. The real moments on uranium, and their order, may be quite different, and in many such metals they vanish."]}, "run_times": {"this_property": ["r²SCAN single point with electric field gradients (5 atoms, 5,400 k-points, spin-polarised): 32 s on 16 vCPUs (AMD EPYC).", "r²SCAN single point with electric field gradients (5 atoms, 2,304 k-points, spin-polarised): 43 s on 4 vCPUs (AMD EPYC).", "r²SCAN single point (5 atoms, 1,125 k-points, spin-polarised): 41 s on 4 vCPUs (AMD EPYC).", "Together these used 14 vCPU-minutes."]}}